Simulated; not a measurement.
{"series": "GaN with n La on cation sites, in a cell of 48 formula units, stress-free", "what_changes": "the number n", "about": "These values are gathered from the members' own records, and the series may have further members that aren't given here. A pair of members is compared in the methods that have both. The methods disagree on it if two put it in opposite orders, each by more than any stated margin, and it's otherwise too close to tell if one is within that margin. Signs are counted likewise. A percentage is null where the mean size is within the margin. Agreement between methods doesn't show that they're right.", "quantities": [{"quantity": "the wurtzite phase's gap, in eV", "methods_and_checks": ["DFT, from structures that the learned potential PET-MAD proposed. Each semilocal functional has its own relaxations, and any other method is a single point on those of r²SCAN+rVV10. The gap counts a defect's level. The nearest checks against measurements follow. The HSE06 gap, against AlScN, AlBN, AlYN and ZnMgO films: 12% off on 13 values (mark 10%); the changes are 39% off; 7 of 8 go the right way. This missed our marks."], "members": [{"member": "n = 0 (Ga48N48)", "r²SCAN+rVV10": 2.37, "r²SCAN": 2.36, "PBEsol": 1.89, "LDA": 2.13, "HSE06": 3.26, "G₀W₀@r²SCAN": 3.6}, {"member": "n = 2 (Ga46La2N48)", "r²SCAN+rVV10": 2.19, "r²SCAN": 2.19, "PBEsol": 1.72, "LDA": 1.92, "HSE06": 3.13}, {"member": "n = 4 (Ga44La4N48)", "r²SCAN+rVV10": 1.88, "r²SCAN": 1.88, "PBEsol": 1.43, "LDA": 1.61, "HSE06": 2.8}, {"member": "n = 8 (Ga40La8N48)", "r²SCAN+rVV10": 1.66, "r²SCAN": 1.67, "PBEsol": 1.24, "LDA": 1.37, "HSE06": 2.53}, {"member": "n = 12 (Ga36La12N48)", "r²SCAN+rVV10": 1.54, "r²SCAN": 1.56, "PBEsol": 1.17, "LDA": 1.27, "HSE06": 2.36}, {"member": "n = 16 (Ga32La16N48)", "r²SCAN+rVV10": 1.5, "r²SCAN": 1.52, "PBEsol": 1.12, "LDA": 1.2, "HSE06": 2.29}, {"member": "n = 20 (Ga28La20N48)", "note": "The wurtzite phase isn't kept in r²SCAN.", "r²SCAN+rVV10": 1.29, "PBEsol": 1.11, "LDA": 0.97, "HSE06": 2.04}, {"member": "n = 24 (Ga24La24N48)", "note": "No value, as the wurtzite phase stayed polar, but distorted past our own limit of 0.40 Å rms."}], "agreement": {"margin": 0.03, "all methods": {"on_each_member's_sign": {"agree": 7, "disagree": 0}, "on_each_pair's_order": {"agree": 20, "disagree": 0, "too_close_to_tell": 1}}, "PBEsol against r²SCAN+rVV10": {"on_each_member's_sign": {"agree": 7, "disagree": 0}, "on_each_pair's_order": {"agree": 20, "disagree": 0, "too_close_to_tell": 1}, "mean_difference": -0.393, "mean_absolute_difference_as_percent_of_the_mean_size": 22.1, "mean_absolute_difference_in_changes_between_members_as_percent_of_their_mean_size": 23.6}, "LDA against r²SCAN+rVV10": {"on_each_member's_sign": {"agree": 7, "disagree": 0}, "on_each_pair's_order": {"agree": 21, "disagree": 0}, "mean_difference": -0.28, "mean_absolute_difference_as_percent_of_the_mean_size": 15.8, "mean_absolute_difference_in_changes_between_members_as_percent_of_their_mean_size": 6.5}, "HSE06 against r²SCAN+rVV10": {"on_each_member's_sign": {"agree": 7, "disagree": 0}, "on_each_pair's_order": {"agree": 21, "disagree": 0}, "mean_difference": 0.854, "mean_absolute_difference_as_percent_of_the_mean_size": 48.1, "mean_absolute_difference_in_changes_between_members_as_percent_of_their_mean_size": 18.1}, "r²SCAN against r²SCAN+rVV10": {"on_each_member's_sign": {"agree": 6, "disagree": 0}, "on_each_pair's_order": {"agree": 15, "disagree": 0}, "mean_difference": 0.00667, "mean_absolute_difference_as_percent_of_the_mean_size": 0.5, "mean_absolute_difference_in_changes_between_members_as_percent_of_their_mean_size": 3.4}}}, {"quantity": "the barrier to uniform reversal by the layered hexagonal structure, in meV per formula unit", "methods_and_checks": ["DFT, from structures that the learned potential PET-MAD proposed. Each semilocal functional has its own relaxations, and any other method is a single point on those of r²SCAN+rVV10. A barrier is its top over the starting state, so it leaves out the larger climb from any lower structure on the way. Barriers have no measured values. The nearest checks against measurements follow, for r²SCAN+rVV10. The steepest slope of a uniform reversal's energy against its polarisation, in stress-free cells, against alloy films' coercive fields: 4.0 times as large on 9 values (mark 50%). This missed our marks. In clamped AlScN it's 6 times. Films switch by nuclei and moving walls. That slope's relative changes, against those of coercive fields: the changes are 39% off; 12 of 14 go the right way. This met our marks."], "members": [{"member": "n = 0 (Ga48N48)", "r²SCAN+rVV10": 490.2, "r²SCAN": 495.4, "PBEsol": 468.1, "LDA": 487.0, "HSE06": 489.7, "RPA@r²SCAN": 488.3}, {"member": "n = 2 (Ga46La2N48)", "r²SCAN+rVV10": 469.0, "r²SCAN": 473.1, "PBEsol": 442.1, "LDA": 460.7, "HSE06": 467.9}, {"member": "n = 4 (Ga44La4N48)", "r²SCAN+rVV10": 435.3, "r²SCAN": 438.1, "PBEsol": 406.9, "LDA": 424.6, "HSE06": 434.7}, {"member": "n = 8 (Ga40La8N48)", "r²SCAN+rVV10": 402.9, "r²SCAN": 400.2, "PBEsol": 373.2, "LDA": 391.9, "HSE06": 399.3}, {"member": "n = 12 (Ga36La12N48)", "r²SCAN+rVV10": 375.8, "r²SCAN": 366.8, "PBEsol": 346.5, "LDA": 364.5, "HSE06": 370.9}, {"member": "n = 16 (Ga32La16N48)", "note": "No value, as the reversed state had 1 of its 24 columns turn back."}, {"member": "n = 20 (Ga28La20N48)", "note": "No value, as the reversed state stayed reversed, but distorted past our own limit of 0.40 Å rms."}, {"member": "n = 24 (Ga24La24N48)", "note": "No value, as the wurtzite phase stayed polar, but distorted past our own limit of 0.40 Å rms."}], "agreement": {"margin": 2.0, "all methods": {"on_each_member's_sign": {"agree": 5, "disagree": 0}, "on_each_pair's_order": {"agree": 10, "disagree": 0}}, "r²SCAN against r²SCAN+rVV10": {"on_each_member's_sign": {"agree": 5, "disagree": 0}, "on_each_pair's_order": {"agree": 10, "disagree": 0}, "mean_difference": 0.08, "mean_absolute_difference_as_percent_of_the_mean_size": 1.1, "mean_absolute_difference_in_changes_between_members_as_percent_of_their_mean_size": 11.9}, "PBEsol against r²SCAN+rVV10": {"on_each_member's_sign": {"agree": 5, "disagree": 0}, "on_each_pair's_order": {"agree": 10, "disagree": 0}, "mean_difference": -27.3, "mean_absolute_difference_as_percent_of_the_mean_size": 6.3, "mean_absolute_difference_in_changes_between_members_as_percent_of_their_mean_size": 6.0}, "LDA against r²SCAN+rVV10": {"on_each_member's_sign": {"agree": 5, "disagree": 0}, "on_each_pair's_order": {"agree": 10, "disagree": 0}, "mean_difference": -8.9, "mean_absolute_difference_as_percent_of_the_mean_size": 2.0, "mean_absolute_difference_in_changes_between_members_as_percent_of_their_mean_size": 6.4}, "HSE06 against r²SCAN+rVV10": {"on_each_member's_sign": {"agree": 5, "disagree": 0}, "on_each_pair's_order": {"agree": 10, "disagree": 0}, "mean_difference": -2.14, "mean_absolute_difference_as_percent_of_the_mean_size": 0.5, "mean_absolute_difference_in_changes_between_members_as_percent_of_their_mean_size": 4.0}}}, {"quantity": "the barrier on the lowest free path found, in meV per formula unit", "methods_and_checks": ["DFT, from structures that the learned potential PET-MAD proposed. Each semilocal functional has its own relaxations, and any other method is a single point on those of r²SCAN+rVV10. A barrier is its top over the starting state, so it leaves out the larger climb from any lower structure on the way. On a free path the rows of atoms needn't reverse in step, so its barrier depends on the cell's size. The main method is r²SCAN+rVV10. The other methods have only the saddle that is highest in the main one. Barriers have no measured values. The nearest checks against measurements follow, for r²SCAN+rVV10. The steepest slope of a uniform reversal's energy against its polarisation, in stress-free cells, against alloy films' coercive fields: 4.0 times as large on 9 values (mark 50%). This missed our marks. In clamped AlScN it's 6 times. Films switch by nuclei and moving walls. That slope's relative changes, against those of coercive fields: the changes are 39% off; 12 of 14 go the right way. This met our marks."], "members": [{"member": "n = 0 (Ga48N48)", "r²SCAN+rVV10": 126.2, "r²SCAN": 120.0, "PBEsol": 118.5, "LDA": 126.6, "HSE06": 116.4}, {"member": "n = 2 (Ga46La2N48)", "r²SCAN+rVV10": 107.2, "r²SCAN": 100.9, "PBEsol": 100.5, "LDA": 107.5, "HSE06": 97.6}, {"member": "n = 4 (Ga44La4N48)", "r²SCAN+rVV10": 88.3, "r²SCAN": 82.0, "PBEsol": 82.8, "LDA": 89.0, "HSE06": 79.6}, {"member": "n = 8 (Ga40La8N48)", "r²SCAN+rVV10": 65.9, "r²SCAN": 58.8, "PBEsol": 62.9, "LDA": 68.1, "HSE06": 56.5}, {"member": "n = 12 (Ga36La12N48)", "r²SCAN+rVV10": 55.8, "r²SCAN": 50.4, "PBEsol": 52.4, "LDA": 56.5, "HSE06": 48.8}, {"member": "n = 16 (Ga32La16N48)", "note": "No value, for a reason that its own record gives."}, {"member": "n = 20 (Ga28La20N48)", "note": "No value, for a reason that its own record gives."}, {"member": "n = 24 (Ga24La24N48)", "note": "No value, as the wurtzite phase stayed polar, but distorted past our own limit of 0.40 Å rms."}], "agreement": {"margin": 2.0, "all methods": {"on_each_member's_sign": {"agree": 5, "disagree": 0}, "on_each_pair's_order": {"agree": 10, "disagree": 0}}, "r²SCAN against r²SCAN+rVV10": {"on_each_member's_sign": {"agree": 5, "disagree": 0}, "on_each_pair's_order": {"agree": 10, "disagree": 0}, "mean_difference": -6.26, "mean_absolute_difference_as_percent_of_the_mean_size": 7.1, "mean_absolute_difference_in_changes_between_members_as_percent_of_their_mean_size": 1.9}, "PBEsol against r²SCAN+rVV10": {"on_each_member's_sign": {"agree": 5, "disagree": 0}, "on_each_pair's_order": {"agree": 10, "disagree": 0}, "mean_difference": -5.26, "mean_absolute_difference_as_percent_of_the_mean_size": 5.9, "mean_absolute_difference_in_changes_between_members_as_percent_of_their_mean_size": 7.0}, "LDA against r²SCAN+rVV10": {"on_each_member's_sign": {"agree": 5, "disagree": 0}, "on_each_pair's_order": {"agree": 10, "disagree": 0}, "mean_difference": 0.86, "mean_absolute_difference_as_percent_of_the_mean_size": 1.0, "mean_absolute_difference_in_changes_between_members_as_percent_of_their_mean_size": 2.3}, "HSE06 against r²SCAN+rVV10": {"on_each_member's_sign": {"agree": 5, "disagree": 0}, "on_each_pair's_order": {"agree": 10, "disagree": 0}, "mean_difference": -8.9, "mean_absolute_difference_as_percent_of_the_mean_size": 10.0, "mean_absolute_difference_in_changes_between_members_as_percent_of_their_mean_size": 3.6}}}, {"quantity": "the polarisation that reverses by the layered hexagonal structure, in μC/cm²", "methods_and_checks": ["DFT, from structures that the learned potential PET-MAD proposed. Each semilocal functional has its own relaxations, and any other method is a single point on those of r²SCAN+rVV10. The nearest checks against measurements follow, for r²SCAN+rVV10. The polarisation, against the remanent one of AlScN, AlBN, AlYN, AlGdN, GaScN and ZnMgO films: 7% off on 15 values (mark 10%); the changes are 37% off; 6 of 6 go the right way. This met our marks."], "members": [{"member": "n = 0 (Ga48N48)", "r²SCAN+rVV10": 134.2, "r²SCAN": 133.5, "PBEsol": 133.7, "LDA": 136.6}, {"member": "n = 2 (Ga46La2N48)", "r²SCAN+rVV10": 131.0, "r²SCAN": 130.3, "PBEsol": 130.5, "LDA": 133.3}, {"member": "n = 4 (Ga44La4N48)", "r²SCAN+rVV10": 126.5, "r²SCAN": 125.8, "PBEsol": 126.0, "LDA": 128.6}, {"member": "n = 8 (Ga40La8N48)", "r²SCAN+rVV10": 120.2, "r²SCAN": 119.5, "PBEsol": 119.6, "LDA": 122.1}, {"member": "n = 12 (Ga36La12N48)", "r²SCAN+rVV10": 114.0, "r²SCAN": 113.2, "PBEsol": 113.2, "LDA": 115.7}, {"member": "n = 16 (Ga32La16N48)", "note": "No value, as the reversed state had 1 of its 24 columns turn back."}, {"member": "n = 20 (Ga28La20N48)", "note": "No value, as the reversed state stayed reversed, but distorted past our own limit of 0.40 Å rms."}, {"member": "n = 24 (Ga24La24N48)", "note": "No value, as the wurtzite phase stayed polar, but distorted past our own limit of 0.40 Å rms."}], "agreement": {"margin": 0.3, "all methods": {"on_each_member's_sign": {"agree": 5, "disagree": 0}, "on_each_pair's_order": {"agree": 10, "disagree": 0}}, "r²SCAN against r²SCAN+rVV10": {"on_each_member's_sign": {"agree": 5, "disagree": 0}, "on_each_pair's_order": {"agree": 10, "disagree": 0}, "mean_difference": -0.72, "mean_absolute_difference_as_percent_of_the_mean_size": 0.6, "mean_absolute_difference_in_changes_between_members_as_percent_of_their_mean_size": 0.4}, "PBEsol against r²SCAN+rVV10": {"on_each_member's_sign": {"agree": 5, "disagree": 0}, "on_each_pair's_order": {"agree": 10, "disagree": 0}, "mean_difference": -0.58, "mean_absolute_difference_as_percent_of_the_mean_size": 0.5, "mean_absolute_difference_in_changes_between_members_as_percent_of_their_mean_size": 1.4}, "LDA against r²SCAN+rVV10": {"on_each_member's_sign": {"agree": 5, "disagree": 0}, "on_each_pair's_order": {"agree": 10, "disagree": 0}, "mean_difference": 2.08, "mean_absolute_difference_as_percent_of_the_mean_size": 1.7, "mean_absolute_difference_in_changes_between_members_as_percent_of_their_mean_size": 3.5}}}]}